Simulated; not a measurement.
{"formula": "Cd(OH)2", "space_group": "P-3m1", "property": "one free layer's structure and bands, and the energy to peel it off the crystal", "method": {"name": "r²SCAN+rVV10, with HSE06 for the gap that is marked so", "program": "dft", "known_error": "In our tests its exfoliation energies lay within the wide scatter of measurements for three crystals and 35% under the one measurement for a fourth, the gaps of 11 monolayers were on average a fifth narrower than tunnelling spectra give on a substrate (which itself narrows them), and the ionisation energies of three dichalcogenides were within 0.15 eV of the usual values on a substrate, so that with the narrow gaps their affinities came out 0.4 to 0.6 eV too large, while wide-gap BN's ionisation energy was 1.5 eV too small. Those tests were all without HSE06."}, "notes": ["The layer's values leave out spin–orbit coupling.", "The shortest contact between the crystal's layers is H–H.", "The layer was relaxed with about 14 Å of vacuum between its images, keeping its symmetry, and wasn't tested for distortions or unstable vibrations. Its cell is converged to about 0.3% by its stress, with any steps made between relaxations in fixed cells.", "The space group and the ground state are the bulk crystal's, as are the sizes of the errors in the later notes, though their warnings about the method hold for the layer too.", "The remaining notes are on the crystal's structure and ground state.", "The gap of an oxide of Zn, Cd, In or tetravalent Sn in r²SCAN+rVV10 is often half the real one."], "caution": "Some of these results are doubtful; see the notes after them.", "values": {"exfoliation_energy_meV_per_Å2": 36.7, "exfoliation_energy_meV_per_atom": 78, "layer_band_gap_eV": 2.88, "layer_gap_is_direct": true, "layer_valence_top_at": "Γ", "layer_conduction_bottom_at": "Γ", "layer_band_gap_hse06_eV": 3.85, "layer_ionisation_energy_eV": 4.65, "layer_electron_affinity_eV": 1.78, "layer_magnetic_order": "none", "layer_thickness_between_outermost_nuclei_Å": 4.12, "layer_strain_when_freed_percent": 0.0, "layer_spacing_in_the_crystal_Å": 4.57, "shortest_contact_between_layers_Å": 2.07}, "structure": {"free_layer": {"layer_group_in_its_standard_setting": "p-3m1", "cell": {"a": 3.502, "b": 3.502, "gamma": 120.0}, "columns": ["element", "x", "y", "height_Å"], "atoms": [["Cd", 0.0, 0.0, 0.0], ["O", 0.3333, 0.6667, -1.101], ["O", 0.6667, 0.3333, 1.101], ["H", 0.3333, 0.6667, -2.061], ["H", 0.6667, 0.3333, 2.061]], "relaxed_in": "r²SCAN+rVV10"}, "bulk_crystal": {"cell": {"a": 3.502, "c": 4.568}, "sites": [["Cd", "1a", 0, 0, 0], ["O", "2d", "1/3", "2/3", 0.2418], ["H", "2d", "1/3", "2/3", 0.4532]], "relaxed_in": "r²SCAN+rVV10", "starting_structure": "a calculated one from the Materials Project"}}, "ground_state": {"method": "r²SCAN+rVV10", "program": "dft", "energy_above_hull_meV_per_atom": 0, "magnetic_order": "none"}, "notes_on_the_results": {"notes": ["In our tests on Mg(OH)₂ and LiOH, two hydroxides whose layers, like these, form no hydrogen bonds, r²SCAN+rVV10 gave about twice the RPA's exfoliation energy.", "Where the edges lie is less sure than the gap, since other valleys may come close.", "In HSE06, by the DFT code, at the same positions and without spin–orbit coupling, the layer's gap is 3.85 eV, direct or nearly so. The crystal's gap in HSE06 is 3.43 eV."]}, "run_times": {"this_property": ["r²SCAN+rVV10 single point, 7 runs (5 atoms): from 4 s to 7 s (both of those: 294 k-points) on 4 vCPUs (AMD EPYC), summing to 36 s.", "r²SCAN+rVV10 relaxation in a fixed cell, 3 runs (5 atoms): from 5 s (49 k-points, cell with vacuum, 4 steps) to 7 s (294 k-points, 4 steps) on 4 vCPUs (AMD EPYC), summing to 19 s.", "r²SCAN+rVV10 single point with band energies, 2 runs (5 atoms, 49 k-points, cell with vacuum): 5 s (bands at 7 k-points) and 8 s (bands at 38 k-points) on 4 vCPUs (AMD EPYC).", "HSE06 single point with band energies, 2 runs (5 atoms, bands at 1 k-point): 8 s (240 k-points) and 13 s (98 k-points, cell with vacuum) on 16 vCPUs (AMD EPYC).", "Together these used 10 vCPU-minutes."]}}